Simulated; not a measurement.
{"formula": "CaFeTaO5", "space_group": "C2/c", "property": "refractive index and optical absorption", "method": {"name": "r²SCAN+U by independent particles, moved to HSE06's gap, without excitons, local fields, phonons or spin–orbit coupling", "program": "dft", "known_error": "We have no test on magnets, and in our tests on 54 other crystals with direct gaps over 1.2 eV, it missed the refractive index measured below the gap by 3% on average."}, "notes": ["In a magnet one shift for all transitions is crude, and those within an ion's own shell, which colour many such crystals, are missing.", "The onsets share the error of HSE06's gap. In our tests on 44 magnetic insulators of 3d metals, HSE06 missed the measured gap, mostly an edge of absorption, by 0.7 eV on average, and was usually too wide.", "The remaining notes are on the crystal's structure and ground state.", "In our tests on oxides, the gap in r²SCAN with a U missed measured ones by 0.5 eV on average, and was about as often too wide as too narrow.", "r²SCAN+U can choose the wrong magnetic order, or give one to a crystal that really has none."], "structure": {"cell": {"a": 6.805, "b": 9.145, "c": 7.462, "beta": 114.26}, "sites": [["Ca", "4e", 0, 0.328, 0.25], ["Fe", "4e", 0, 0.6836, 0.25], ["Ta", "4a", 0, 0, 0], ["O", "4e", 0, 0.0694, 0.25], ["O", "8f", 0.1046, 0.2008, 0.6013], ["O", "8f", 0.1944, 0.4492, 0.9184]], "relaxed_in": "r²SCAN+U (U = 2.5 eV on Fe)", "starting_structure": "a calculated one from the Open Quantum Materials Database"}, "values": {"refractive_index_at_long_wavelengths": 2.01, "electronic_permittivity": 4.02, "refractive_index_at_589_nm": 2.06, "refractive_index_at_589_nm_by_polarisation": {"at 21° from c": 2.03, "at 45° from a": 2.07, "along b": 2.08}, "birefringence_at_long_wavelengths": 0.049, "birefringence_at_589_nm": 0.055, "abbe_number": 25, "onset_of_direct_absorption_at_1_per_μm_eV": 4.4, "onset_above_band_gap_eV": 0.11, "onset_of_direct_absorption_at_10_per_μm_eV": 4.68, "direct_absorption_at_589_nm_per_μm": 0, "efficiency_of_an_ideal_solar_cell_0.5_μm_thick_by_direct_absorption_percent": 0.0}, "ground_state": {"method": "r²SCAN+U", "program": "dft", "energy_above_hull_meV_per_atom": 47, "magnetic_order": "antiferromagnetic"}, "notes_on_the_results": {"notes": ["Every transition is moved up by 1.10 eV, which makes the least direct gap 4.31 eV, as in HSE06. The band gap in HSE06 is 4.29 eV, and without phonons nothing is absorbed between the two.", "The transition across r²SCAN+U's least direct gap is forbidden or nearly so: its Kane energy 2|p|²/m is under 0.01 eV. The first transition at that point whose mean Kane energy is 1 eV or more lies 1.35 eV higher.", "Some polarisation reaches 1 per μm at 4.39 eV, and at 4.50 eV all of them do, a spread of 0.11 eV. The first polarisation lies along b and the last at 3° from c, 90° apart.", "Up to 11 eV, the mean ε₂, smoothed by 0.1 eV, has peaks of 4.4 at 5.6 eV and 5.1 at 7.1 eV."]}, "run_times": {"this_property": ["HSE06 single point with band energies (32 atoms, 12 k-points, bands at 7 k-points, spin-polarised): 64 s on 16 vCPUs (AMD EPYC).", "r²SCAN+U single point with independent-particle optics (32 atoms, 96 k-points, 48-point k-mesh for the optics, 291 bands, k·p interpolation between the k-points, spin-polarised): 3.1 min on 16 vCPUs (AMD EPYC).", "r²SCAN+U single point with independent-particle optics (32 atoms, 96 k-points, 1 k-point for the optics, 110 empty bands, spin-polarised): 59 s on 16 vCPUs (AMD EPYC).", "Together these used 83 vCPU-minutes."]}}